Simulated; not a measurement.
{"material": "amorphous SiO₂/largely crystalline HfO₂ with an oxide layer of 75% Sc and 25% Ge", "family": "dipole layers between amorphous silica and largely crystalline hafnia", "design": {"dopant": "Ge", "codopant": "Sc", "share": 75}, "added_cations_1e14_per_cm2": {"Ge": 1.81, "Sc": 5.44}, "method": "Learned potentials made this structure. NEP89 quenched the two films, and PET-MAD relaxed them, and then, with every mass set to 25 u, melted the middle of the stack at 5000 K, held it at 3200 K for 4.5 ps, cooled it to 1400 K in 9 ps and then to 100 K, and relaxed it. r²SCAN at 500 eV (PAW, Γ point, dipole correction) then relaxed it for up to 12 steps, towards 0.12 eV/Å. Atoms tagged 0 stayed where the potentials put them, and those tagged 2 moved as one body. The undoped stacks' and crystalline oxides' values were calculated beforehand in the DFT code, with the same PAW files. A threshold shift is the vacuum step of a blank, which is the same stack with a layer of HfO₂, less this stack's.", "check_against_measurements": "This method missed its check: for six elements, differences between mean shifts were 0.32 V off, where 0.25 was allowed and predicting no change gives 0.44. That supports a large change's direction, and not its size. The other quantities are unchecked. No measured shift was compared for Ge. Measured with Sc alone, in other stacks: −0.05 V for a whole film of its oxide, with fixed charge taken out (Adachi et al., ECS Transactions 11(4), 157, 2007).", "limits": "There is no silicon channel, gate metal or fixed charge, and the layer was put at the interface by hand. The potentials have no explicit long-range electrostatics. PET-MAD's energies favour large dipoles more than r²SCAN's do, so it probably exaggerates differences between layers. The slab's free faces can set its gap. The melt's height is fixed by an assumed volume for each oxide, which the added thickness mostly repeats.", "note": "This is one small glass. Its step scatters from glass to glass by 0.6 to 1.2 V, depending on the layer, so only the mean of many is a prediction. A state's shares are as the DFT code divides it among the atoms, and another division would give other shares.", "zero_of_the_shifts": "The blank only adds HfO₂ to HfO₂, which should shift nothing, yet its vacuum step lies 0.26 ± 0.05 V from that of the stack with no layer, for an unknown cause. So the zero of these shifts is unsure by about that much, and those from the blank were mostly more negative than the measured ones. This layer's mean shift is negative from the blank and positive from the stack with no layer, so the calculation doesn't show which way it moves a threshold.", "threshold_shift_of_all_cells_V": {"mean": -0.05, "standard_error": 0.074, "cells": 128, "mean_from_the_stack_with_no_layer": 0.215}, "r2SCAN": {"vacuum_step_hafnia_less_silica_eV": -2.193, "slab_gap_eV": 3.788, "highest_filled_state_shares": {"O": 0.96, "Si": 0.02, "Hf": 0.01, "Sc": 0.01, "Ge": 0.0}, "lowest_empty_state_shares": {"O": 0.4, "Si": 0.0, "Hf": 0.55, "Sc": 0.03, "Ge": 0.01}, "threshold_shift_V": 0.576, "largest_force_left_eV_per_angstrom": 0.12, "dopants": {"Ge": {"effective_coordination_number": 4.43, "oxygen_bond_angstrom": 1.792, "share_of_its_oxygens_on_Si": 0.11, "share_of_its_oxygens_on_Hf": 0.78}, "Sc": {"effective_coordination_number": 5.13, "oxygen_bond_angstrom": 2.1, "share_of_its_oxygens_on_Si": 0.36, "share_of_its_oxygens_on_Hf": 0.68}}, "Si_O_Si_bridges": 40, "oxygens_on_one_Si": 16, "O_O_bonds": 0}, "structure_from_the_learned_potentials": {"cell_angstrom": [10.5, 10.5, 29.0], "elements": "O O O O Si O Si O O O O O Si O O Si Si Si O Si Si O O O Si O Si O O Si O O O Si O O O O O Si Si O O Si O O O O O Si Si O O O O O O Si Si O Si O O O Si Si O O Si O O Si O O Hf Hf O O O O O O O O O Hf Hf O Hf O Hf Hf Hf Hf O O Hf O Hf O O O O O O O O Hf Hf O Hf Hf Hf O O O Hf O O O O O O Hf O Hf O O O O O O Hf Hf O O O Hf O O O O Hf Hf O O Sc O O Sc Sc Ge O O Ge O O O O Sc O Sc O Sc O", "tags": "101100001101111010111001000011101101111100010001011101000000111001010010112112121122211212111222212212111212222211222221211211111212212111122212111111111111111111111", "positions_angstrom": [[3.376, 8.974, 9.816], [8.443, 6.073, 7.974], [7.829, 9.504, 16.135], [5.594, 10.393, 12.087], [9.724, 2.888, 8.456], [2.887, 0.908, 8.16], [4.263, 3.494, 7.128], [10.034, 6.24, 5.964], [0.874, 9.44, 10.149], [5.408, 4.179, 14.727], [4.219, 4.968, 6.461], [9.21, 6.192, 10.649], [3.616, 1.701, 9.345], [2.332, 9.686, 12.278], [2.743, 6.756, 10.991], [7.697, 0.242, 5.986], [4.556, 5.506, 14.402], [8.454, 5.959, 6.341], [7.705, 4.179, 10.07], [2.388, 6.321, 12.514], [5.84, 0.24, 13.673], [3.634, 6.554, 8.323], [2.22, 6.694, 6.159], [10.246, 7.882, 12.108], [1.938, 1.7, 7.074], [7.77, 4.581, 5.751], [6.352, 8.117, 6.245], [4.83, 7.526, 6.101], [9.108, 2.937, 12.18], [6.139, 0.608, 10.711], [7.017, 1.845, 11.208], [3.028, 2.708, 6.372], [8.918, 8.776, 9.129], [8.747, 5.288, 9.405], [8.655, 2.882, 7.268], [9.148, 1.999, 9.684], [4.834, 1.36, 14.193], [5.502, 6.797, 14.21], [2.705, 1.064, 10.568], [8.272, 2.796, 10.823], [7.491, 9.409, 8.628], [9.236, 10.458, 5.542], [0.541, 7.594, 8.059], [9.252, 8.82, 13.03], [6.641, 9.567, 5.513], [3.904, 3.24, 8.72], [10.012, 4.357, 9.09], [6.845, 9.866, 10.01], [6.643, 8.289, 7.828], [3.81, 7.371, 9.88], [7.802, 0.539, 15.685], [3.132, 2.588, 16.293], [7.672, 0.173, 7.62], [9.992, 8.59, 14.465], [0.144, 10.117, 7.827], [0.609, 8.67, 5.658], [5.844, 3.1, 6.957], [0.024, 8.908, 8.907], [0.727, 7.261, 6.459], [7.322, 1.73, 5.433], [10.009, 6.283, 12.052], [0.959, 5.566, 12.288], [5.207, 7.344, 10.727], [1.306, 0.767, 5.902], [0.179, 10.134, 6.196], [2.34, 9.931, 10.687], [0.671, 2.4, 7.875], [9.139, 5.726, 13.32], [3.73, 6.478, 6.725], [7.495, 7.1, 5.699], [5.09, 1.183, 9.671], [7.357, 3.101, 6.34], [7.995, 3.977, 18.652], [2.004, 1.761, 19.791], [7.302, 7.121, 23.139], [0.654, 0.176, 19.361], [10.481, 3.374, 17.648], [8.449, 1.871, 23.566], [7.461, 9.067, 19.892], [8.776, 3.622, 21.754], [4.255, 0.258, 17.851], [10.242, 8.861, 19.935], [3.199, 5.367, 23.564], [0.802, 3.618, 21.561], [0.762, 8.87, 23.519], [2.071, 7.124, 15.856], [5.96, 10.385, 19.363], [8.451, 8.869, 23.567], [6.277, 3.38, 19.455], [6.05, 3.623, 21.554], [1.165, 9.61, 13.891], [5.073, 2.554, 15.722], [0.978, 7.342, 19.309], [7.302, 3.621, 23.14], [3.205, 8.874, 23.563], [6.009, 8.872, 23.508], [4.641, 8.873, 22.033], [2.016, 9.126, 18.779], [9.893, 8.871, 22.044], [3.204, 1.871, 23.562], [3.546, 5.33, 13.125], [3.521, 3.621, 21.746], [9.167, 1.432, 15.82], [2.233, 7.428, 13.775], [5.541, 9.303, 14.31], [3.525, 7.122, 21.754], [7.192, 1.578, 19.185], [4.641, 1.873, 22.033], [7.304, 0.12, 23.14], [0.76, 1.872, 23.521], [9.892, 1.872, 22.046], [2.054, 3.62, 23.143], [3.371, 2.047, 18.373], [6.691, 1.497, 16.446], [8.774, 7.124, 21.748], [6.004, 5.372, 23.511], [2.054, 7.121, 23.144], [6.051, 7.12, 21.552], [0.803, 7.124, 21.56], [5.078, 5.366, 19.763], [3.524, 0.124, 21.746], [5.512, 6.598, 17.522], [5.082, 3.462, 17.763], [2.059, 0.12, 23.145], [0.659, 5.828, 15.58], [6.164, 7.378, 19.361], [1.754, 0.8, 17.493], [9.997, 1.968, 19.882], [4.798, 1.878, 19.894], [0.757, 5.375, 23.512], [3.608, 5.693, 15.774], [8.447, 5.374, 23.563], [4.638, 5.37, 22.035], [4.023, 5.362, 17.885], [6.008, 1.874, 23.507], [4.764, 8.815, 19.976], [0.008, 5.406, 19.691], [0.871, 3.505, 19.491], [7.947, 6.755, 18.668], [8.777, 0.121, 21.754], [0.803, 0.12, 21.564], [6.052, 0.12, 21.554], [9.191, 5.46, 17.863], [9.888, 5.374, 22.039], [6.315, 8.951, 17.892], [7.735, 8.45, 12.726], [8.824, 2.03, 18.037], [9.853, 10.343, 12.771], [7.407, 0.701, 14.053], [9.628, 1.714, 13.622], [1.066, 2.234, 15.954], [9.831, 5.019, 14.768], [2.654, 3.997, 18.729], [3.842, 8.437, 16.517], [2.836, 9.718, 17.264], [10.484, 3.402, 14.601], [1.653, 9.161, 15.906], [1.042, 1.028, 14.417], [9.555, 0.128, 18.153], [5.869, 8.03, 12.527], [2.386, 6.578, 17.971], [8.588, 8.825, 18.172], [8.608, 5.15, 16.015], [5.792, 8.227, 16.076], [10.242, 7.323, 17.781]]}, "structure_after_r2SCAN": {"cell_angstrom": [10.5, 10.5, 29.0], "elements": "O O O O Si O Si O O O O O Si O O Si Si Si O Si Si O O O Si O Si O O Si O O O Si O O O O O Si Si O O Si O O O O O Si Si O O O O O O Si Si O Si O O O Si Si O O Si O O Si O O Hf Hf O O O O O O O O O Hf Hf O Hf O Hf Hf Hf Hf O O Hf O Hf O O O O O O O O Hf Hf O Hf Hf Hf O O O Hf O O O O O O Hf O Hf O O O O O O Hf Hf O O O Hf O O O O Hf Hf O O Sc O O Sc Sc Ge O O Ge O O O O Sc O Sc O Sc O", "tags": "101100001101111010111001000011101101111100010001011101000000111001010010112112121122211212111222212212111212222211222221211211111212212111122212111111111111111111111", "positions_angstrom": [[3.38, 9.007, 9.784], [8.443, 6.073, 7.974], [7.488, 9.558, 15.865], [5.301, 10.434, 11.881], [9.724, 2.888, 8.456], [2.887, 0.908, 8.16], [4.263, 3.494, 7.128], [10.034, 6.24, 5.964], [0.882, 9.485, 10.13], [5.052, 4.218, 14.571], [4.219, 4.968, 6.461], [8.962, 6.199, 10.565], [3.656, 1.701, 9.301], [2.279, 9.751, 12.244], [2.537, 6.836, 10.855], [7.697, 0.242, 5.986], [4.221, 5.557, 14.244], [8.454, 5.959, 6.341], [7.587, 4.121, 9.864], [2.133, 6.364, 12.345], [5.424, 0.291, 13.465], [3.634, 6.554, 8.323], [2.22, 6.694, 6.159], [9.984, 7.959, 11.945], [1.938, 1.7, 7.074], [7.77, 4.581, 5.751], [6.352, 8.117, 6.245], [4.83, 7.526, 6.101], [8.893, 3.073, 12.058], [6.059, 0.573, 10.583], [6.905, 1.818, 11.102], [3.028, 2.708, 6.372], [8.921, 8.781, 9.121], [8.681, 5.237, 9.337], [8.655, 2.882, 7.268], [9.113, 1.985, 9.659], [4.415, 1.398, 14.003], [5.193, 6.831, 14.089], [2.804, 1.092, 10.567], [8.13, 2.792, 10.694], [7.491, 9.409, 8.628], [9.236, 10.458, 5.542], [0.541, 7.594, 8.059], [9.013, 8.829, 12.959], [6.641, 9.567, 5.513], [3.904, 3.24, 8.72], [10.012, 4.357, 9.09], [6.849, 9.812, 10.032], [6.643, 8.289, 7.828], [3.713, 7.377, 9.824], [7.431, 0.596, 15.426], [2.752, 2.697, 16.049], [7.672, 0.173, 7.62], [9.833, 8.574, 14.342], [0.144, 10.117, 7.827], [0.609, 8.67, 5.658], [5.844, 3.1, 6.957], [0.024, 8.908, 8.907], [0.727, 7.261, 6.459], [7.322, 1.73, 5.433], [9.77, 6.352, 11.932], [0.707, 5.621, 12.118], [5.07, 7.27, 10.7], [1.306, 0.767, 5.902], [0.179, 10.134, 6.196], [2.356, 9.973, 10.649], [0.671, 2.4, 7.875], [8.864, 5.844, 13.179], [3.73, 6.478, 6.725], [7.495, 7.1, 5.699], [5.134, 1.103, 9.41], [7.357, 3.101, 6.34], [7.558, 4.131, 18.39], [1.55, 1.912, 19.542], [6.823, 7.267, 22.841], [0.202, 0.322, 19.074], [10.042, 3.465, 17.374], [7.971, 2.017, 23.269], [7.016, 9.207, 19.614], [8.297, 3.769, 21.456], [3.867, 0.421, 17.546], [9.792, 9.01, 19.643], [2.721, 5.514, 23.267], [0.324, 3.764, 21.263], [0.284, 9.017, 23.222], [1.642, 7.25, 15.627], [5.537, 10.538, 19.072], [7.972, 9.015, 23.269], [5.851, 3.526, 19.185], [5.572, 3.769, 21.256], [0.905, 9.762, 13.684], [4.697, 2.591, 15.526], [0.54, 7.492, 19.031], [6.824, 3.767, 22.843], [2.727, 9.021, 23.266], [5.531, 9.019, 23.21], [4.163, 9.019, 21.736], [1.588, 9.265, 18.526], [9.415, 9.018, 21.747], [2.726, 2.018, 23.265], [3.275, 5.355, 12.935], [3.043, 3.767, 21.448], [8.788, 1.498, 15.529], [1.942, 7.45, 13.603], [5.127, 9.352, 14.097], [3.047, 7.268, 21.456], [6.761, 1.737, 18.939], [4.162, 2.019, 21.736], [6.826, 0.266, 22.842], [0.282, 2.019, 23.224], [9.414, 2.018, 21.748], [1.576, 3.766, 22.846], [2.934, 2.186, 18.142], [6.354, 1.551, 16.254], [8.296, 7.27, 21.451], [5.526, 5.518, 23.213], [1.576, 7.267, 22.847], [5.573, 7.266, 21.254], [0.325, 7.27, 21.262], [4.619, 5.504, 19.502], [3.046, 0.27, 21.449], [5.108, 6.703, 17.277], [4.664, 3.578, 17.513], [1.581, 0.267, 22.848], [0.291, 5.854, 15.481], [5.725, 7.535, 19.083], [1.347, 0.926, 17.27], [9.539, 2.105, 19.598], [4.358, 2.01, 19.624], [0.279, 5.522, 23.214], [3.208, 5.797, 15.553], [7.969, 5.52, 23.266], [4.16, 5.517, 21.738], [3.587, 5.486, 17.63], [5.53, 2.02, 23.21], [4.318, 8.975, 19.678], [-0.441, 5.544, 19.4], [0.417, 3.637, 19.201], [7.52, 6.919, 18.378], [8.299, 0.267, 21.456], [0.325, 0.266, 21.267], [5.574, 0.267, 21.256], [8.758, 5.608, 17.607], [9.41, 5.521, 21.742], [5.895, 9.105, 17.61], [7.485, 8.492, 12.731], [8.361, 2.164, 17.731], [9.562, 10.373, 12.687], [6.976, 0.76, 13.834], [9.349, 1.8, 13.454], [0.731, 2.366, 15.743], [9.481, 5.083, 14.612], [2.2, 4.116, 18.431], [3.445, 8.512, 16.336], [2.468, 9.841, 17.034], [10.149, 3.488, 14.421], [1.334, 9.334, 15.669], [0.76, 1.171, 14.186], [9.11, 0.277, 17.872], [5.642, 8.039, 12.441], [1.972, 6.706, 17.752], [8.167, 8.954, 17.884], [8.188, 5.202, 15.778], [5.376, 8.282, 15.846], [9.833, 7.471, 17.494]]}, "run_times": ["melt and quench of 2 cells with the learned potential PET-MAD, 64 runs (165 atoms): 1,991 to 5,880 s each on 4 vCPUs (AMD EPYC, Intel Xeon).", "r²SCAN relaxation, 128 runs (165 atoms): 129 to 1,307 s each on 16 vCPUs (AMD EPYC, Intel Xeon).", "HSE06 single point, 4 runs (165 atoms): 437 to 1,139 s each on 16 vCPUs (AMD EPYC, Intel Xeon)."]}